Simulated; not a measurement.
{"formula": "Tl2InPuCl8", "space_group": "P2/m", "property": "effective masses", "method": {"name": "r²SCAN+rVV10 without spin–orbit coupling or phonons, as the bare bands' conductivity masses, averaged over each edge's carriers at 300 K", "program": "The DFT code and BoltzTraP2 26.3.1"}, "notes": ["A carrier's mass is the harmonic mean over directions.", "The distance to the next band is the least at one k-point, among the states within 0.1 eV of the edge.", "A density-of-states mass is that of one band with both spins which would hold as many carriers.", "The moments are held in their order, which a real crystal may have lost at 300 K. Another order, even of nearly the same energy, can halve or double a heavy mass.", "Values are capped at 50 mₑ. A heavier mass is only rough, and the interpolation's noise can make it far too light.", "In reality an actinide's 5f bands are much changed by spin–orbit coupling and by correlation, which are left out, so the figures for any edge that is made of them are only a rough guide.", "Coordinates of k are in the reciprocal axes of the conventional cell.", "The remaining notes are on the crystal's structure and ground state.", "A partly filled 5f shell has several states in r²SCAN, and a calculation can end in one that is up to 0.1 eV per atom above the lowest, with another gap and another ranking of the magnetic orders.", "r²SCAN puts the filled 5f levels of plutonium too high and the empty ones too low, so the real gap may be much wider than r²SCAN's, as it was by 1.5 to 2 eV in our tests of three dioxides.", "With spin–orbit coupling a gap in r²SCAN+rVV10 is usually too narrow, so it needn't be nearer the real one than the gap without.", "r²SCAN+rVV10 can choose the wrong magnetic order, or give one to a crystal that really has none."], "caution": "Some of these results are doubtful; see the notes after them.", "structure": {"cell": {"a": 6.201, "b": 8.114, "c": 7.347, "beta": 89.71}, "sites": [["Tl", "2i", 0, 0.2359, 0], ["In", "1g", 0.5, 0, 0.5], ["Pu", "1h", 0.5, 0.5, 0.5], ["Cl", "2m", 0.3208, 0, 0.2084], ["Cl", "2n", 0.2786, 0.5, 0.1881], ["Cl", "4o", 0.2514, 0.2367, 0.6178]], "relaxed_in": "r²SCAN+rVV10", "starting_structure": "a calculated one from the Alexandria database"}, "values": {"electron_mass_mₑ": 41, "electron_masses_by_direction_mₑ": {"along b": 24, "at 2° from [10−1]": 36, "at 11° from [101]": "over 50"}, "electron_density_of_states_mass_mₑ": 9.5, "effective_density_of_conduction_states_at_300_K_per_cm3": 7.4e+20, "conduction_bottom_at": "zone-boundary point k = (0.5, 0, 0.5)", "distance_to_the_next_conduction_band_of_its_spin_eV": 0.11, "distance_to_the_conduction_bottom_of_the_other_spin_eV": 0.62, "hole_mass_mₑ": "over 50", "hole_masses_by_direction_mₑ": {"at 12° from the normal to the bc plane": "over 50", "at 12° from c": "over 50", "along b": "over 50"}, "hole_density_of_states_mass_mₑ": 19, "effective_density_of_valence_states_at_300_K_per_cm3": 2.1e+21, "valence_top_at": "zone-boundary point k = (0, 0.5, 0.5)", "distance_to_the_next_valence_band_of_its_spin_eV": 0.07, "distance_to_the_valence_top_of_the_other_spin_eV": 1.31}, "ground_state": {"method": "r²SCAN+rVV10", "program": "dft", "energy_above_hull_meV_per_atom": 91, "magnetic_order": "ferromagnetic", "kind_of_order_is_decided_in_this_method": false}, "notes_on_the_results": {"notes": ["Electrons, whose edge lies at the zone-boundary point k = (0.5, 0, 0.5): 24.2 mₑ along b, 35.8 at 2° from [10−1] and 220 at 11° from [101], with a harmonic mean of 40.6. Their density-of-states mass, that of one band with both spins which would hold as many carriers as all their valleys do, is 9.52 mₑ. At the edge's own wavevector, the next band of its spin lies 0.21 eV higher. Among the states within 0.1 eV of the edge, that vertical distance falls to about 0.11 eV. The other spin's edge lies about 0.62 eV higher.", "Holes, whose edge lies at the zone-boundary point k = (0, 0.5, 0.5): 410 mₑ at 12° from the normal to the bc plane, 1800 at 12° from c and 2400 along b, with a harmonic mean of 880. Their density-of-states mass, that of one band with both spins which would hold as many carriers as all their valleys do, is 18.9 mₑ. At the edge's own wavevector, the next band of its spin lies 0.13 eV lower. Among the states within 0.1 eV of the edge, that vertical distance falls to about 0.07 eV. The other spin's edge lies about 1.31 eV lower.", "HSE06 puts the valence top at Γ, so the holes' masses may differ from these.", "The gap of these bands, 1.10 eV, is well under HSE06's, 3.11, so their edges may be other states than the real ones, or have other shapes.", "The remaining notes are on the crystal's structure and ground state.", "The ground state's moments on plutonium are the spins alone, without the orbital moments that spin–orbit coupling brings. The real moments on plutonium, and their order, may be quite different, or they may vanish.", "The magnetic order is undecided, since the lowest states are too close to rank with confidence."], "on_the_method": {"known_error": "We have no test on magnets or on bands as narrow as its electrons' and holes', whose masses depend strongly on the functional, and whose real carriers often hop as small polarons."}}, "run_times": {"this_property": ["r²SCAN+rVV10 single point with band energies, 4 runs (12 atoms, 108 k-points, spin-polarised): from 47 s (bands at 52 k-points) to 2.9 min (bands at 320 k-points) on 16 vCPUs (Intel Xeon), summing to 6.4 min.", "BoltzTraP2, band interpolation and Boltzmann transport (12 atoms, 6 bands, 52 irreducible k-points): 4 s on 4 vCPUs (AMD EPYC).", "Together these used 1.7 vCPU-hours."]}}